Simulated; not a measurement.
{"formula": "CaLa3Rh2Si6", "space_group": "P6/mmm", "property": "relaxed structure and formation energy", "method": {"name": "r²SCAN", "program": "dft", "known_error": "On alloys and other crystals with few anions or none in our tests, it missed measured formation enthalpies by 0.05 eV per atom and volumes by 1.5% on average. Its competing phases and elements may have used any of our builds. Put on one zero, their energies agreed within 0.13 meV per atom in nine of ten, but about one magnetic run in fifty ended in another state."}, "notes": ["A learned potential took the relaxation's first steps, and DFT finished it. No distortion of lower symmetry was looked for, except any that an order of spins or orbitals brings, so the crystal may be unstable against one.", "The hull is built from a list of measured and predicted phases of these elements, in the same method. Most of those were relaxed by a learned potential and then loosely by DFT, which in a few left the potential's cell as it was.", "In our tests the cohesive energies of 22 transition metals missed by 0.4 eV per atom on average, and a compound carries its elements' errors in proportion.", "The states at the Fermi level are averaged over about 0.1 eV.", "The formation energy is relative to fcc Ca, double hcp La, fcc Rh and diamond Si.", "Our list of phases has no other structure of this formula, so none was compared."], "structure": {"cell": {"a": 8.271, "c": 4.341}, "sites": [["Ca", "1a", 0, 0, 0], ["La", "3f", 0.5, 0, 0], ["Rh", "2d", "1/3", "2/3", 0.5], ["Si", "6m", 0.1662, 0.3324, 0.5]], "relaxed_in": "r²SCAN", "before_relaxation": {"source": "a calculated one, made by putting other elements into a structure from the Materials Project or the Crystallography Open Database and relaxing it with the learned potential PET-OMat", "space_group": "P6/mmm", "cell": {"a": 8.312, "c": 4.3}, "sites": [["Ca", "1a", 0, 0, 0], ["La", "3f", 0.5, 0, 0], ["Rh", "2d", "1/3", "2/3", 0.5], ["Si", "6m", 0.1659, 0.3318, 0.5]]}}, "values": {"formation_energy_eV_per_atom": -0.905, "energy_above_hull_meV_per_atom": 28, "cohesive_energy_eV_per_atom": 5.3, "band_gap_eV": 0.0, "states_at_fermi_level_per_eV_per_atom": 0.33, "unenhanced_sommerfeld_coefficient_mJ_per_K2_per_mol_of_atoms": 0.79, "density_g_per_cm3": 5.37, "volume_Å3_per_atom": 21.43, "magnetic_order": "none", "dimensions_of_bonding": 3, "is_polar": false, "nearest_neighbours_Å": {"Si–Si": 2.38, "Rh–Si": 2.39, "Ca–Si": 3.22, "La–Rh": 3.23}, "neighbours": {"Ca": "12 Si at 3.22 Å", "La": "4 Rh at 3.23 Å and 8 Si at 3.23 Å", "Rh": "3 Si at 2.39 Å and 6 La at 3.23 Å", "Si": "2 Si at 2.38 Å, 1 Rh at 2.39 Å, 2 Ca at 3.22 Å and 4 La at 3.23 Å"}, "lowest_mixture_of_other_formulas": [{"formula": "La2RhSi3", "space_group": "P6/mmm", "share_of_atoms": 0.7, "formation_energy_eV_per_atom": -0.989, "structure_is_from": "the Materials Project"}, {"formula": "CaSi", "space_group": "Cmcm", "share_of_atoms": 0.133, "formation_energy_eV_per_atom": -0.609, "structure_is_from": "the Materials Project"}, {"formula": "CaRh2Si2", "space_group": "I4/mmm", "share_of_atoms": 0.083, "formation_energy_eV_per_atom": -1.046, "structure_is_from": "the Materials Project"}, {"formula": "LaRhSi3", "space_group": "I4mm", "share_of_atoms": 0.083, "formation_energy_eV_per_atom": -0.863, "structure_is_from": "the Materials Project"}], "energy_above_that_mixture_meV_per_atom": 28}, "notes_on_the_results": {"notes": ["No lower state came from starting with parallel or opposed spins."]}, "run_times": {"relaxation_and_ground_state": ["The learned potential PET-MAD, first guess at the structure, which DFT may not use (12 atoms): 17 s on 4 vCPUs (AMD EPYC).", "r²SCAN single point, 8 runs (12 atoms): from 10 s (200 k-points, light settings) to 24 s (200 k-points, spin-polarised, light settings) on 4 vCPUs (AMD EPYC), summing to 2.1 min.", "r²SCAN single point, 3 runs (24 atoms, spin-polarised, light settings): from 12 s (100 k-points) to 16 s (144 k-points) on 16 vCPUs (AMD EPYC), summing to 43 s.", "r²SCAN relaxation (12 atoms, 225 k-points, 5 steps): 7 s on 16 vCPUs (AMD EPYC).", "r²SCAN single point with band energies (12 atoms, 225 k-points, bands at 98 k-points): 10 s on 16 vCPUs (AMD EPYC).", "Together these used 26 vCPU-minutes."]}}